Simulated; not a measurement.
{"formula": "Ce2SiI2", "space_group": "P-3m1", "property": "one free layer's structure and bands, and the energy to peel it off the crystal", "method": {"name": "r²SCAN+rVV10", "program": "dft", "known_error": "Layers with moments or a Hubbard U are all but untested against measurement, and in our tests of r²SCAN+rVV10 on others its exfoliation energies lay within the wide scatter of measurements for three crystals and 35% under the one measurement for a fourth, and of gapless layers only graphene has been compared, whose work function it put 0.3 eV too low."}, "notes": ["The layer's values leave out spin–orbit coupling.", "The free layer keeps the order of spins that it has within the crystal, though the crystal as a whole is antiferromagnetic, and no other was tried.", "Without a Hubbard U, r²SCAN can turn an insulating oxide or halide with moments into a metal, so the real layer may have a gap.", "With f moments and little or no gap, the free layer can settle with other f orbitals filled than the crystal has, which isn't checked directly, and which probably made an exfoliation energy about 75% too large in one test.", "The shortest contact between the crystal's layers is I–I.", "The layer was relaxed with about 14 Å of vacuum between its images, keeping its symmetry, and wasn't tested for distortions or unstable vibrations. Its cell is converged to about 0.3% by its stress, with any steps made between relaxations in fixed cells.", "The space group and the ground state are the bulk crystal's, as are the sizes of the errors in the later notes, though their warnings about the method hold for the layer too.", "The remaining notes are on the crystal's structure and ground state.", "r²SCAN leaves the 4f electron of trivalent Ce at the Fermi level, which can make an insulator a metal. A partly filled 4f shell has several states in r²SCAN, and a calculation can end in one that is up to 0.1 eV per atom above the lowest.", "Without a U, r²SCAN+rVV10 can turn an insulating oxide or halide with moments into a metal.", "r²SCAN+rVV10 can give a metal moments that are too large, or that the real one lacks, and can choose the wrong order."], "caution": "The crystal's structure or ground state is in some doubt; see the notes after the results.", "values": {"exfoliation_energy_meV_per_Å2": 12.6, "exfoliation_energy_meV_per_atom": 42, "layer_band_gap_eV": 0.0, "layer_gap_of_one_spin_eV": 0.66, "layer_work_function_eV": 4.53, "layer_magnetic_order": "ferromagnetic", "layer_net_moment_μB_per_formula_unit": 2.0, "layer_thickness_between_outermost_nuclei_Å": 7.42, "layer_strain_when_freed_percent": 0.0, "layer_spacing_in_the_crystal_Å": 10.83, "shortest_contact_between_layers_Å": 4.26}, "structure": {"free_layer": {"layer_group_in_its_standard_setting": "p-3m1", "cell": {"a": 4.389, "b": 4.389, "gamma": 120.0}, "columns": ["element", "x", "y", "height_Å", "moment_within_its_sphere_μB"], "atoms": [["Ce", 0.3333, 0.6667, -1.653, 0.98], ["Ce", 0.6667, 0.3333, 1.653, 0.98], ["Si", 0.0, 0.0, 0.0, -0.04], ["I", 0.6667, 0.3333, -3.711, -0.01], ["I", 0.3333, 0.6667, 3.711, -0.01]], "relaxed_in": "r²SCAN+rVV10"}, "bulk_crystal": {"cell": {"a": 4.389, "c": 10.831}, "sites": [["Ce", "2d", "1/3", "2/3", 0.1525], ["Si", "1a", 0, 0, 0], ["I", "2d", "1/3", "2/3", 0.6579]], "relaxed_in": "r²SCAN+rVV10", "starting_structure": "a calculated one, made by putting other elements into a structure from the Materials Project or the Crystallography Open Database and relaxing it with the learned potential PET-OMat"}}, "ground_state": {"method": "r²SCAN+rVV10", "program": "dft", "energy_above_hull_meV_per_atom": 13, "magnetic_order": "antiferromagnetic", "kind_of_order_is_decided_in_this_method": false}, "notes_on_the_results": {"notes": ["The layer's bands touch or nearly do, so in this method any gap is under 0.05 eV.", "Those are one spin's bands, and the other spin has a gap.", "The remaining notes are on the crystal's structure and ground state.", "The magnetic order is undecided, since the states that were compared may fill their orbitals differently.", "Spin–orbit coupling takes the ground state's density of states at the Fermi level from 0.36 to 0.50 per eV per atom."]}, "run_times": {"this_property": ["r²SCAN+rVV10 single point, 3 runs (10 atoms, 507 k-points, spin-polarised): 56 s to 25 min each on 16 vCPUs, summing to 29 min.", "r²SCAN+rVV10 single point, 2 runs (5 atoms, 169 k-points, spin-polarised, cell with vacuum): 45 to 79 s each on 4 vCPUs (AMD EPYC).", "r²SCAN+rVV10 single point, 2 runs (10 atoms, 507 k-points, spin-polarised): 27 to 53 min each on 32 vCPUs (Intel Xeon).", "r²SCAN+rVV10 relaxation in a fixed cell (5 atoms, 169 k-points, spin-polarised, cell with vacuum, 5 steps): 2.6 min on 16 vCPUs (AMD EPYC).", "r²SCAN+rVV10 single point with band energies, 2 runs (5 atoms, 169 k-points, spin-polarised, cell with vacuum): 39 s (bands at 20 k-points) and 41 s (bands at 79 k-points) on 16 vCPUs.", "Together these used 52 vCPU-hours."]}}